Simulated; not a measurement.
{"formula": "TiGeO3", "space_group": "R-3", "property": "effective masses", "method": {"name": "r²SCAN+U+rVV10 without spin–orbit coupling or phonons, as the bare bands' conductivity masses, averaged over each edge's carriers at 300 K", "program": "The DFT code and BoltzTraP2 26.3.1", "known_error": "We have no test on the edges of a gap that may lie between d levels, whose masses depend strongly on the functional and the U."}, "notes": ["A carrier's mass is the harmonic mean over directions.", "The distance to the next band is the least at one k-point, among the states within 0.1 eV of the edge.", "Coordinates of k are in the reciprocal axes of the conventional cell.", "The remaining notes are on the crystal's structure and ground state.", "In our tests on oxides, the gap in r²SCAN with a U missed measured ones by 0.5 eV on average, and was about as often too wide as too narrow."], "structure": {"cell": {"a": 4.975, "c": 19.351}, "sites": [["Ti", "6c", 0, 0, 0.1708], ["Ge", "6c", 0, 0, 0.3949], ["O", "18f", 0.0019, 0.34, 0.5547]], "relaxed_in": "r²SCAN+U+rVV10 (U = 1.4 eV on Ti)", "starting_structure": "a calculated one from the Materials Project"}, "values": {"electron_mass_mₑ": 2.1, "electron_masses_by_direction_mₑ": {"in the ab plane": 1.9, "along c": 2.4}, "electron_density_of_states_mass_mₑ": 7.8, "effective_density_of_conduction_states_at_300_K_per_cm3": 5.4e+20, "conduction_bottom_at": "near k = (0.5, −0.07, 0.07)", "distance_to_the_next_conduction_band_eV": 0.09, "hole_mass_mₑ": 0.6, "hole_masses_by_direction_mₑ": {"in the ab plane": 0.52, "along c": 0.87}, "hole_density_of_states_mass_mₑ": 0.6, "effective_density_of_valence_states_at_300_K_per_cm3": 1.2e+19, "valence_top_at": "Γ", "distance_to_the_next_valence_band_eV": 2.11}, "ground_state": {"method": "r²SCAN+U+rVV10", "program": "dft", "energy_above_hull_meV_per_atom": 119, "magnetic_order": "none"}, "run_times": {"this_property": ["r²SCAN+U+rVV10 single point with band energies, 5 runs (10 atoms, 320 k-points): from 8 s (bands at 86 k-points) to 14 s (bands at 320 k-points) on 16 vCPUs (AMD EPYC), summing to 54 s.", "r²SCAN+U+rVV10 single point with band energies (10 atoms, 320 k-points, bands at 1 k-point): 13 s on 4 vCPUs (AMD EPYC).", "BoltzTraP2, band interpolation and Boltzmann transport (10 atoms, 4 bands, 610 irreducible k-points): 10 s on 4 vCPUs (AMD EPYC).", "Together these used 16 vCPU-minutes."]}}